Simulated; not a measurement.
{"property": "local vibrational modes of a defect", "host": "zinc-blende ZnSe", "formula": "ZnSe", "defect": "Cl on a site of Se paired with Li on a site of Zn", "symbol": "Cl_Se–Li_Zn", "charge": "0", "space_group_of_the_host": "F-43m", "series": ["Local modes of Li on a site of Zn paired with another defect, in zinc-blende ZnSe", "Local modes of Cl_Se–Li_Zn in zinc-blende ZnSe, by charge", "Local modes of Cl_Se–Li_Zn(0) across hosts"], "method": "Every value is calculated by DFT, and not measured, in the plane-wave PAW program VASP 6.6.1, and is in the meta-GGA r²SCAN unless it's under another method's name. The cell has 64 sites, on the lattice of r²SCAN in our DFT code, with a shifted 2×2×2 k-mesh, a cutoff of 500 eV and the PAW files Cl_GW, Li_sv_GW, Se_GW and Zn_GW. Each run began with a rough one in PBEsol. The form and spin that it starts from were the lowest at this charge in HSE06, in a search of many sites, shapes and spins in our DFT code, on an earlier build, in which this charge is stable for some Fermi levels. That leaves out states whose carrier spreads into the host's bands. Such a search misses a lower form in about 4% of cases. r²SCAN relaxed that start, and moved the light atom (Li#1) by ±0.02 Å along three axes. The other force constants began as the perfect supercell's in r²SCAN, with guessed springs for new bonds. Those that a local mode needs were then calculated, by further moves along it, until at least 95% of it lay along calculated moves. That analysis is by our own code. To compare methods, r²SCAN, the screened hybrid HSE06 and the GGAs PBEsol and RPBE were each set to relax the defect in a cell of 64 sites with one k-point, and to move it there along the highest of those modes, up to three (only the highest of a degenerate set), allowing for a small change in their shape. All keep that one lattice. Each method's own would change its values. There is no dispersion term, spin–orbit coupling, temperature or zero-point expansion of the lattice.", "lab_check": "For modes of heavier atoms, r²SCAN passed a check against 45 measured lines in semiconductors, with none in an oxide. It found no mode for one. Its harmonic values of the rest were 2.0% off on average and 9% at worst, and its changes between defects in one host were 8% off, with the right sign in 269 of the 270 that were over 3%. HSE06 was about 2% off, and PBEsol and RPBE 3 to 4% too low. Over both H and heavier atoms, 45 isotope shifts were 4.6% off. Most of the measured lines were read in abstracts, reviews and tables, and no mode in a gap of the host's bands was among them.", "known_error": "No larger cell was tried in this host. In silicon, a cell of this size with this k-mesh mostly gave wavenumbers up to 3% lower than one of 216 sites, and another structure for H beside Pt or Ag. Harder PAW files at 950 eV changed 115 defects' modes by 0.5% on average and 7% at most. Moving every atom changed three defects' by at most 0.2%. A mode near a band's edge can count as local in one cell and not in another, and one can be missed if it's weakly localised, above all in a gap, or if it lies mostly on a displaced neighbour. Under 1,000 cm⁻¹ HSE06's values, which come from its forces, are now and then rough. ", "definitions": "A local mode here lies outside the perfect crystal's phonon bands (over 1% above their top, or in a gap and 2.5% clear of them), and has at least 30% of its kinetic energy on the light atoms and their neighbours. The defect's other atoms may have modes of their own, which are given apart, and only where they were calculated and lie over 2% above the bands. The point group is that of the atoms within about 3 Å of the defect, to 0.05 Å. Modes that it makes degenerate are given as one, at their mean, since the cell's shape and its k-points can split them, and can lower the point group too. Wavenumbers are harmonic unless they're called anharmonic, and are for each element's commonest isotope. Whether a mode shows in infrared absorption or Raman scattering isn't calculated. A light atom's force constants and own wavenumbers are with every other atom held, along its three principal axes, and aren't lines of a spectrum. Its quartiles are those of the wavenumbers among which its kinetic energy along that axis is shared once all atoms move. Inside the host's bands these are rough, since they rest mostly on the perfect crystal's force constants, and are no sharp lines. A small v is a vacancy.", "structure_in_r²SCAN": {"shape": "One Li lies on a 4-fold site of Zn, with 1 Cl at 2.45 Å and 3 Se at 2.49 Å. One Cl lies on a 4-fold site of Se, with 1 Li at 2.45 Å and 3 Zn at 2.57 to 2.58 Å. Those two atoms are 2.45 Å apart.", "point_group": "C3v", "atoms_Å": {"Li#1": "0.000 0.000 0.000", "Cl#2": "-1.414 -1.418 1.417", "Se#3": "1.499 1.498 1.303", "Se#4": "-1.303 1.498 -1.498", "Se#5": "1.500 -1.302 -1.498"}, "largest_force_left_eV/Å": 0.01}, "electrons_in_r²SCAN": {"net_spin_μB": 0, "least_gap_within_one_spin_at_the_k_point_eV": 2.88, "energies_of_other_net_spins_above_it_unrelaxed_with_64_sites_and_one_k_point_eV": {"2 μB": 2.8}}, "top_of_the_host's_phonon_bands_in_r²SCAN": "248 cm⁻¹, from the force constants of a perfect cell of 216 sites. Those lack the long-range field of the longest longitudinal optical waves, which may lie higher, or in a gap. Without that field a gap among the optical bands can also close, and a mode in it then isn't listed.", "local_modes": [{"r²SCAN_wavenumber_cm⁻¹": 371, "degeneracy": 2, "split_in_this_cell_into_cm⁻¹": [371, 370], "lies": "49% above the host's phonon bands", "shares_of_its_kinetic_energy": {"Li#1": 0.94}, "isotopes_in_r²SCAN": [{"change": "⁶Li in place of ⁷Li at Li#1", "wavenumber_cm⁻¹": 398, "shift_cm⁻¹": 27.9}], "by_method_with_64_sites_and_one_k_point_cm⁻¹": {"r²SCAN": 366, "HSE06": 383, "PBEsol": 354, "RPBE": 379, "r²SCAN with harder PAW files at 950 eV": 370}, "methods'_range_as_%_of_their_mean": 7.9}, {"r²SCAN_wavenumber_cm⁻¹": 319, "degeneracy": 1, "lies": "29% above the host's phonon bands", "shares_of_its_kinetic_energy": {"Li#1": 0.9, "Cl#2": 0.03}, "moves_for_a_longest_of_1": {"Li#1": "0.57 0.58 -0.58", "Cl#2": "-0.04 -0.04 0.05"}, "changes_of_bonds_with_those_moves": {"Li#1–Cl#2": 1.08, "Li#1–Se#4": -0.43, "Li#1–Se#5": -0.43, "Li#1–Se#3": -0.43}, "direction_of_Li#1's_move": "0° from a ⟨111⟩ direction", "isotopes_in_r²SCAN": [{"change": "⁶Li in place of ⁷Li at Li#1", "wavenumber_cm⁻¹": 342, "shift_cm⁻¹": 23.3}], "by_method_with_64_sites_and_one_k_point_cm⁻¹": {"r²SCAN": 315, "HSE06": 308, "PBEsol": 298, "RPBE": 347, "r²SCAN with harder PAW files at 950 eV": 321}, "methods'_range_as_%_of_their_mean": 15.3}], "light_atoms_in_r²SCAN": [{"atom": "Li#1", "neighbours_Å": {"Cl#2": 2.453, "Se#4": 2.488, "Se#5": 2.488, "Se#3": 2.488}, "principal_axes": [{"axis": "0.81 -0.52 0.28", "force_constant_eV/Å²": 3.35, "own_wavenumber_cm⁻¹": 360, "quartiles_cm⁻¹": [370, 370, 370]}, {"axis": "0.14 0.63 0.77", "force_constant_eV/Å²": 3.33, "own_wavenumber_cm⁻¹": 359, "quartiles_cm⁻¹": [370, 370, 370]}, {"axis": "0.57 0.58 -0.58", "force_constant_eV/Å²": 2.43, "own_wavenumber_cm⁻¹": 307, "quartiles_cm⁻¹": [320, 320, 320]}]}], "bonds_by_method_with_64_sites_and_one_k_point_Å": {"Li#1–Cl#2": {"r²SCAN": 2.455, "HSE06": 2.455, "PBEsol": 2.465, "RPBE": 2.394, "r²SCAN with harder PAW files at 950 eV": 2.455}}, "host_crystal": {"primitive_cell_Å": ["2.8333 -2.8333 0.0000", "-2.8333 0.0000 -2.8333", "2.8333 2.8333 0.0000"], "supercell_matrices": {"64 sites": [[-2, 0, 2], [-2, 0, -2], [-2, -4, -2]]}}, "run_times": ["r²SCAN relaxation, force constants and local modes, in VASP, in the small cell, on a 2×2×2 k-mesh (64 atoms): 2,524 s on 32 vCPUs (AMD EPYC).", "r²SCAN relaxation and displacements, in VASP, in the small cell (64 atoms): 1,398 s on 16 vCPUs (AMD EPYC).", "HSE06 relaxation and displacements, in VASP, in the small cell (64 atoms): 4,832 s on 32 vCPUs (Intel Xeon).", "PBEsol relaxation and displacements, in VASP, in the small cell (64 atoms): 482 s on 16 vCPUs (Intel Xeon).", "RPBE relaxation and displacements, in VASP, in the small cell (64 atoms): 495 s on 16 vCPUs (Intel Xeon).", "r²SCAN relaxation and displacements, in VASP, in the small cell, with harder PAW files at 950 eV (64 atoms): 3,315 s on 16 vCPUs (Intel Xeon).", "r²SCAN single point at another spin, in VASP, in the small cell (64 atoms): 148 s on 32 vCPUs (AMD EPYC)."]}